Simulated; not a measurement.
{"formula": "SrPbCdO2Br2", "space_group": "Cm", "property": "effective masses", "method": {"name": "r²SCAN without spin–orbit coupling or phonons, as the bare bands' conductivity masses, averaged over each edge's carriers at 300 K", "program": "The DFT code and BoltzTraP2 26.3.1", "known_error": "Without spin–orbit coupling, masses in compounds of Tl, Pb, Bi, Po or At can be far off, and in our tests on two lead chalcogenides were about four times the measured ones or more."}, "notes": ["A carrier's mass is the harmonic mean over directions.", "The distance to the next band is the least at one k-point, among the states within 0.1 eV of the edge.", "Spin–orbit coupling on its heavy atoms can change the masses markedly.", "Coordinates of k are in the reciprocal axes of the conventional cell.", "The remaining notes are on the crystal's structure and ground state.", "The gap in r²SCAN is typically 20 to 30% too narrow, by our tests.", "With spin–orbit coupling a gap in r²SCAN is usually too narrow, so it needn't be nearer the real one than the gap without."], "structure": {"cell": {"a": 12.333, "b": 3.977, "c": 7.839, "beta": 122.19}, "sites": [["Sr", "2a", 0, 0, 0], ["Pb", "2a", 0.3858, 0, 0.5397], ["Cd", "2a", 0.1883, 0, 0.7487], ["O", "2a", 0.0013, 0, 0.6858], ["O", "2a", 0.3778, 0, 0.8226], ["Br", "2a", 0.6084, 0, 0.3999], ["Br", "2a", 0.7472, 0, 0.0646]], "relaxed_in": "r²SCAN", "starting_structure": "a calculated one from the Open Quantum Materials Database"}, "values": {"electron_mass_mₑ": 0.94, "electron_masses_by_direction_mₑ": {"along b": 0.54, "along a": 0.89, "normal to the ab plane": 4.2}, "electron_density_of_states_mass_mₑ": 2.0, "effective_density_of_conduction_states_at_300_K_per_cm3": 7e+19, "conduction_bottom_at": "near k = (1.08, 0, −0.21)", "distance_to_the_next_conduction_band_eV": 0.63, "hole_mass_mₑ": 2.1, "hole_masses_by_direction_mₑ": {"at 19° from the normal to the bc plane": 1.4, "along b": 2.6, "at 19° from c": 3.1}, "hole_density_of_states_mass_mₑ": 2.5, "effective_density_of_valence_states_at_300_K_per_cm3": 1e+20, "valence_top_at": "zone-boundary point k = (1, 0, 0)", "distance_to_the_next_valence_band_eV": 0.62}, "ground_state": {"method": "r²SCAN", "program": "dft", "energy_above_hull_meV_per_atom": 0, "magnetic_order": "none"}, "run_times": {"this_property": ["r²SCAN single point with band energies, 2 runs (7 atoms, 60 k-points): 9 s (bands at 1 k-point) and 27 s (bands at 104 k-points) on 4 vCPUs (Intel Xeon).", "r²SCAN single point with band energies, 4 runs (7 atoms, 60 k-points): from 6 s to 12 s (both of those: bands at 320 k-points) on 16 vCPUs, summing to 33 s.", "BoltzTraP2, band interpolation and Boltzmann transport (7 atoms, 2 bands, 605 irreducible k-points): 10 s on 4 vCPUs (AMD EPYC).", "Together these used 12 vCPU-minutes."]}}